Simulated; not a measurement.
{"formula": "SrMgGaAl2", "space_group": "Imm2", "property": "plasma frequency and Fermi velocity", "method": {"name": "r²SCAN", "program": "The DFT code and BoltzTraP2 26.3.1", "known_error": "In our tests on 28 metals, its plasma frequencies missed the measured ones by 13% in the median and were mostly too high, most of all in the magnets Fe and FeSn, at 1.7 and 2.6 times the measured."}, "notes": ["BoltzTraP2 interpolated the bands from 306 irreducible k-points. The sums over the Fermi surface are at 300 K, without spin–orbit coupling. The plasma frequency is Drude's, unscreened. All electrons are taken to have one mean free path λ, which isn't calculated. Correlations that make electrons heavier are left out."], "structure": {"cell": {"a": 4.419, "b": 4.446, "c": 11.615}, "sites": [["Sr", "2a", 0, 0, 0], ["Mg", "2b", 0, 0.5, 0.2564], ["Ga", "2a", 0, 0, 0.391], ["Al", "2a", 0, 0, 0.6116], ["Al", "2b", 0, 0.5, 0.7538]], "relaxed_in": "r²SCAN", "starting_structure": "a calculated one from the Alexandria database"}, "values": {"plasma_frequency_eV": 4.28, "rms_fermi_velocity_1e5_m_per_s": 8.16, "resistivity_times_mean_free_path_1e-16_ohm_m2": 22.5, "lowest_plasma_frequency_eV": 3.01, "highest_plasma_frequency_eV": 5.01, "resistivity_times_mean_free_path_along_best_axis_1e-16_ohm_m2": 16.9, "resistivity_times_mean_free_path_along_worst_axis_1e-16_ohm_m2": 41.0}, "ground_state": {"method": "r²SCAN", "program": "dft", "energy_above_hull_meV_per_atom": 0, "magnetic_order": "none"}, "notes_on_the_results": {"notes": ["The plasma frequency is 5.01 eV along a, 4.57 along b and 3.01 along c, with a root mean square of 4.28. On their own k-mesh, these sums have 0.24 states per eV and atom at the Fermi level.", "The resistivity times λ is 16.9 × 10⁻¹⁶ Ω m² along a, 20.1 along b and 41.0 along c, with a harmonic mean of 22.5."]}, "run_times": {"this_property": ["r²SCAN single point with band energies, 3 runs (5 atoms, 392 k-points): from 17 s (bands at 143 k-points) to 37 s (bands at 306 k-points) on 4 vCPUs (AMD EPYC), summing to 80 s.", "BoltzTraP2, band interpolation and Boltzmann transport, 2 runs (5 atoms, 3 bands): 10 s (306 irreducible k-points) and 11 s (143 irreducible k-points) on 4 vCPUs (AMD EPYC).", "Together these used 6.7 vCPU-minutes."]}}